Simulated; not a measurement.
{"formula": "CdS", "space_group": "P6_3mc", "property": "infrared spectrum", "method": {"name": "r²SCAN+rVV10, from the harmonic vibrations at Γ and the Born charges, with the response to a field in r²SCAN", "program": "dft", "known_error": "In our tests of r²SCAN on 200 measured infrared and Raman lines of 41 crystals, half of the frequencies were within 1.6% and nine in ten within 7%, soft ones worst, but no intensity was compared with a measurement."}, "notes": ["By symmetry, the optical modes are 4E2, seen in Raman spectra alone; 3A1 + 3E1, seen in both Raman and infrared spectra; and 4B1, seen in neither.", "Only a few kinds of bond are examined in naming a mode's motion, so it may also stretch others.", "The lines are at their harmonic, transverse frequencies. Stability away from Γ wasn't calculated. Intensities are areas, averaged over directions and for a mole of the formula as it's written. A relative one has the largest as 100, and is null where symmetry forbids the line. Brackets give the direction of the field that is absorbed. Only the main shares of the kinetic energy are given.", "The remaining notes are on the crystal's structure and ground state.", "A crystal with this formula and space group has been made, but this one began from another, predicted structure, and needn't have the same arrangement of atoms.", "The gap in r²SCAN+rVV10 is typically 20 to 30% too narrow, by our tests."], "values": {"infrared_active_lines": 6, "strongest_line_cm-1": 236, "its_intensity_km_per_mol": 363, "total_intensity_km_per_mol": 551, "highest_polar_longitudinal_frequency_cm-1": 301, "lines": [{"frequency_cm-1": 32, "symmetry": "E2", "relative_intensity": null, "raman_active": true, "kinetic_energy": "Cd 81%, S 19%"}, {"frequency_cm-1": 33, "symmetry": "E2", "relative_intensity": null, "raman_active": true, "kinetic_energy": "Cd 81%, S 19%"}, {"frequency_cm-1": 39, "symmetry": "E1 (⊥ c)", "relative_intensity": 0, "raman_active": true, "kinetic_energy": "Cd 83%, S 17%"}, {"frequency_cm-1": 98, "symmetry": "B1", "relative_intensity": null, "raman_active": false, "kinetic_energy": "Cd 87%"}, {"frequency_cm-1": 99, "symmetry": "B1", "relative_intensity": null, "raman_active": false, "kinetic_energy": "Cd 87%"}, {"frequency_cm-1": 136, "symmetry": "A1 (∥ c)", "relative_intensity": 0, "raman_active": true, "kinetic_energy": "Cd 97%"}, {"frequency_cm-1": 232, "symmetry": "A1 (∥ c)", "relative_intensity": 52, "raman_active": true, "kinetic_energy": "S 78%, Cd 22%", "motion": "stretches Cd–S"}, {"frequency_cm-1": 236, "symmetry": "E1 (⊥ c)", "relative_intensity": 100, "raman_active": true, "kinetic_energy": "S 78%, Cd 22%", "motion": "stretches Cd–S"}, {"frequency_cm-1": 243, "symmetry": "E2", "relative_intensity": null, "raman_active": true, "kinetic_energy": "S 81%, Cd 19%", "motion": "stretches Cd–S"}, {"frequency_cm-1": 246, "symmetry": "E2", "relative_intensity": null, "raman_active": true, "kinetic_energy": "S 81%, Cd 19%", "motion": "stretches Cd–S"}, {"frequency_cm-1": 253, "symmetry": "E1 (⊥ c)", "relative_intensity": 0, "raman_active": true, "kinetic_energy": "S 83%, Cd 17%", "motion": "stretches Cd–S"}, {"frequency_cm-1": 298, "symmetry": "B1", "relative_intensity": null, "raman_active": false, "kinetic_energy": "S 87%", "motion": "stretches Cd–S"}, {"frequency_cm-1": 299, "symmetry": "B1", "relative_intensity": null, "raman_active": false, "kinetic_energy": "S 87%", "motion": "stretches Cd–S"}, {"frequency_cm-1": 301, "symmetry": "A1 (∥ c)", "relative_intensity": 0, "raman_active": true, "kinetic_energy": "S 97%", "motion": "stretches Cd–S"}]}, "measured": ["Measured on CdS (wurtzite, P63mc): zone-centre LO phonon 305 cm⁻¹ (A1, approximate).", "Measured on CdS (wurtzite, P63mc): zone-centre LO phonon 304 cm⁻¹ (A1).", "Measured on CdS (hexagonal, P63mc): zone-centre LO phonon 302 cm⁻¹ (298 K)."], "structure": {"cell": {"a": 4.141, "c": 13.489}, "sites": [["Cd", "2a", 0, 0, 0], ["Cd", "2b", "1/3", "2/3", 0.2502], ["S", "2a", 0, 0, 0.188], ["S", "2b", "1/3", "2/3", 0.4382]], "relaxed_in": "r²SCAN+rVV10", "starting_structure": "a calculated one from the Alexandria database"}, "ground_state": {"method": "r²SCAN+rVV10", "program": "dft", "energy_above_hull_meV_per_atom": 0, "magnetic_order": "none"}, "notes_on_the_results": {"notes": ["The Born charges, as means over directions and each element's atoms, are 2.17 for Cd and −2.17 for S."]}, "run_times": {"this_property": ["r²SCAN+rVV10 finite-difference Γ-point phonons with their ground state (8 atoms, 98 k-points): 21 s on 16 vCPUs (AMD EPYC).", "r²SCAN DFPT permittivity and Born charges with their ground state (8 atoms, 98 k-points, 300-point k-mesh for the density and further k-points of its own for the field's response): 57 s on 4 vCPUs (AMD EPYC).", "Together these used 9.4 vCPU-minutes."]}}